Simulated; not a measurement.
{"material": "amorphous SiO₂/largely crystalline HfO₂ with an oxide layer of B, at 10.9×10¹⁴ cations/cm²", "family": "thinner and thicker dipole layers between amorphous silica and largely crystalline hafnia", "design": {"dopant": "B", "codopant": null, "share": 50, "cations": 12}, "added_cations_1e14_per_cm2": {"B": 10.88}, "method": "Learned potentials made this structure. NEP89 quenched the two films, and PET-MAD relaxed them, and then, with every mass set to 25 u, melted the middle of the stack at 5000 K, held it at 3200 K for 4.5 ps, cooled it to 1400 K in 9 ps and then to 100 K, and relaxed it. r²SCAN at 500 eV (PAW, Γ point, dipole correction) then relaxed it for up to 12 steps, towards 0.12 eV/Å. Atoms tagged 0 stayed where the potentials put them, and those tagged 2 moved as one body. The undoped stacks' and crystalline oxides' values were calculated beforehand in the DFT code, with the same PAW files. A threshold shift is the vacuum step of a blank, which is the same stack with a layer of HfO₂, less this stack's. The blank's layer has as many cations as this one. What HSE06 adds to the blank is taken from a blank with eight. No cell was tested for whether bonds still join the silica to the hafnia.", "check_against_measurements": "At this dose the method failed its check. With La, Al and Y, mean shifts from the blank were 0.37 V off, where predicting no shift gives 0.29, though the three came out in the measured order. From the stack with no layer, which wasn't the check's zero, they were 0.20 V off. The measured values were interpolated or scaled from other doses, and the other elements and quantities are unchecked at this one. No measured shift was compared for B.", "limits": "There is no silicon channel, gate metal or fixed charge, and the layer was put at the interface by hand. The potentials have no explicit long-range electrostatics. PET-MAD's energies favour large dipoles more than r²SCAN's do, so it probably exaggerates differences between layers. The slab's free faces can set its gap. The melt's height is fixed by an assumed volume for each oxide, which the added thickness mostly repeats.", "note": "This is one small glass. Its step scatters from glass to glass by 0.6 to 1.2 V, depending on the layer, so only the mean of many is a prediction. A state's shares are as the DFT code divides it among the atoms, and another division would give other shares.", "zero_of_the_shifts": "The blank only adds HfO₂ to HfO₂, which should shift nothing, yet its vacuum step lies 0.41 ± 0.05 V from that of the stack with no layer, for an unknown cause. So the zero of these shifts is unsure by about that much, and those from the blank were mostly more negative than the measured ones. This layer's mean shift is negative from the blank and positive from the stack with no layer, so the calculation doesn't show which way it moves a threshold.", "threshold_shift_of_all_cells_V": {"mean": -0.184, "standard_error": 0.105, "cells": 127, "mean_from_the_stack_with_no_layer": 0.22}, "r2SCAN": {"vacuum_step_hafnia_less_silica_eV": -1.855, "slab_gap_eV": 3.888, "highest_filled_state_shares": {"Si": 0.02, "O": 0.94, "Hf": 0.02, "B": 0.03}, "lowest_empty_state_shares": {"Si": 0.0, "O": 0.38, "Hf": 0.61, "B": 0.01}, "threshold_shift_V": 0.426, "largest_force_left_eV_per_angstrom": 0.173, "dopants": {"B": {"effective_coordination_number": 2.89, "oxygen_bond_angstrom": 1.363, "share_of_its_oxygens_on_Si": 0.31, "share_of_its_oxygens_on_Hf": 0.52}}, "Si_O_Si_bridges": 43, "oxygens_on_one_Si": 10, "O_O_bonds": 0}, "structure_from_the_learned_potentials": {"cell_angstrom": [10.5, 10.5, 30.0], "elements": "Si Si O O O Si O Si Si O O Si O O Si O O O O O O Si O O Si Si Si Si O O O Si O O O O Si O Si O O O O O Si O O O Si O O Si O Si O O Si O O O Si O Si O O O O O Si O Si O O O O Hf O Hf O Hf O O Hf O Hf Hf O O Hf O O O Hf O Hf O Hf O O O Hf O Hf O Hf Hf O Hf O O O O O O O O O O O O Hf O O O O Hf Hf O O Hf O O O Hf Hf Hf O Hf O O Hf O O O B O O B O O B O O O B B O B O O O O O O B B B O B O O B B O", "tags": "011011000100011110110110101111011001110111111100100100111010000011000100212111112222122221121212211111221112212111212121221212121222212221112211111111111111111111111111111111", "positions_angstrom": [[5.265, 9.789, 6.384], [7.592, 5.744, 9.431], [0.208, 7.108, 13.191], [4.364, 3.748, 6.789], [8.729, 5.318, 10.537], [1.415, 6.638, 12.225], [2.082, 4.79, 7.44], [4.171, 7.804, 8.398], [0.012, 1.104, 7.111], [3.856, 9.895, 12.18], [4.382, 6.175, 8.117], [0.307, 8.926, 6.12], [2.952, 1.602, 7.594], [1.871, 2.878, 13.807], [8.469, 8.714, 11.243], [9.649, 1.738, 11.472], [4.242, 4.051, 13.918], [5.263, 8.869, 7.762], [0.321, 3.941, 11.603], [9.573, 9.713, 11.823], [6.665, 4.502, 8.91], [3.869, 8.439, 12.865], [1.794, 2.934, 9.315], [0.81, 10.486, 6.223], [10.295, 0.542, 12.365], [8.231, 9.89, 6.357], [9.171, 7.147, 13.632], [5.783, 7.941, 10.841], [1.965, 5.309, 12.966], [1.391, 0.466, 12.29], [0.596, 0.721, 8.61], [8.085, 2.078, 11.703], [10.225, 4.108, 14.08], [3.448, 6.298, 5.749], [4.139, 8.991, 5.458], [6.933, 9.131, 10.849], [2.933, 0.625, 11.769], [7.404, 2.11, 10.23], [2.056, 1.378, 8.928], [2.553, 7.734, 12.209], [9.25, 8.177, 9.94], [9.167, 8.262, 14.812], [6.554, 6.672, 10.233], [7.73, 3.519, 12.382], [10.322, 4.984, 10.46], [3.699, 1.872, 12.462], [1.498, 8.148, 5.329], [10.365, 4.466, 8.916], [0.987, 4.024, 13.1], [6.758, 9.815, 5.698], [2.825, 8.132, 7.539], [6.25, 3.172, 9.762], [8.307, 6.558, 8.209], [2.994, 7.885, 5.932], [4.407, 8.111, 9.955], [2.849, 0.68, 10.139], [3.492, 2.656, 13.883], [8.932, 0.849, 6.748], [8.255, 7.601, 12.404], [9.318, 9.075, 5.431], [3.603, 5.219, 7.009], [0.397, 2.699, 7.001], [4.455, 2.186, 7.396], [5.073, 0.924, 6.559], [5.674, 3.776, 11.172], [0.792, 6.282, 10.75], [5.297, 2.321, 8.795], [10.45, 8.149, 7.538], [1.056, 3.74, 8.11], [5.217, 7.707, 12.326], [9.045, 8.014, 8.368], [8.076, 9.159, 7.79], [2.006, 5.677, 24.611], [2.924, 8.811, 17.007], [9.002, 5.677, 24.608], [9.002, 8.474, 19.154], [7.742, 0.268, 15.085], [3.702, 6.002, 20.556], [0.169, 9.817, 18.888], [7.375, 0.579, 20.527], [8.995, 2.867, 24.667], [2.001, 0.426, 24.617], [0.253, 1.718, 24.245], [0.257, 0.465, 22.662], [8.679, 3.4, 19.296], [9.008, 9.556, 23.148], [9.007, 0.428, 24.619], [0.252, 3.191, 22.859], [3.754, 6.966, 24.244], [9.213, 1.748, 20.38], [5.358, 7.09, 20.721], [5.503, 8.116, 24.671], [7.048, 6.056, 20.542], [5.499, 0.426, 24.604], [4.191, 7.376, 16.072], [7.262, 0.459, 22.661], [2.005, 4.304, 23.14], [5.071, 3.119, 17.0], [1.904, 6.874, 20.264], [6.792, 2.262, 19.695], [5.348, 3.542, 18.933], [5.49, 10.255, 20.909], [8.999, 4.302, 23.142], [7.24, 5.713, 22.662], [0.232, 5.816, 20.464], [3.618, 0.51, 20.657], [10.052, 6.591, 18.458], [5.497, 4.306, 23.144], [2.006, 2.869, 24.668], [8.877, 4.552, 20.998], [2.004, 8.119, 24.67], [9.047, 8.92, 17.034], [2.07, 9.79, 20.944], [7.062, 4.707, 19.002], [7.258, 8.437, 22.859], [9.058, 9.741, 20.959], [5.499, 5.674, 24.622], [8.988, 7.087, 20.645], [3.742, 0.457, 22.656], [1.045, 1.438, 18.681], [5.504, 9.548, 23.14], [5.496, 2.867, 24.668], [0.084, 5.953, 16.221], [3.755, 8.433, 22.851], [7.654, 10.099, 18.799], [3.749, 1.717, 24.238], [2.1, 3.19, 19.553], [3.751, 3.181, 22.843], [5.416, 4.521, 20.974], [7.253, 6.966, 24.246], [0.257, 8.437, 22.849], [0.258, 5.714, 22.657], [7.246, 3.187, 22.849], [0.347, 0.547, 20.59], [0.257, 6.97, 24.24], [2.005, 9.555, 23.142], [3.758, 5.71, 22.66], [7.074, 10.259, 16.822], [6.171, 5.075, 13.119], [5.472, 0.825, 16.764], [7.249, 1.72, 24.24], [9.009, 8.116, 24.671], [2.015, 4.505, 21.091], [8.413, 2.443, 17.41], [9.741, 8.496, 15.989], [3.999, 1.848, 15.202], [7.573, 1.008, 12.839], [0.785, 0.26, 18.053], [8.323, 3.688, 15.334], [1.945, 1.832, 21.02], [6.499, 4.127, 12.224], [3.93, 2.011, 19.376], [9.721, 0.729, 13.884], [6.129, 8.47, 16.839], [9.03, 4.546, 14.504], [6.142, 7.53, 17.898], [3.89, 8.506, 14.448], [9.911, 5.747, 17.39], [0.737, 8.213, 16.132], [7.212, 7.444, 18.774], [1.184, 10.447, 16.801], [3.548, 4.584, 19.043], [9.093, 4.633, 17.425], [0.276, 4.068, 19.269], [1.74, 9.195, 16.667], [8.334, 0.684, 13.958], [5.149, 5.064, 14.029], [5.048, 6.747, 17.911], [4.843, 1.966, 16.304], [2.398, 6.426, 15.994], [5.061, 5.996, 14.986], [1.162, 6.789, 16.097], [8.604, 3.523, 16.635], [8.57, 5.794, 14.251]]}, "structure_after_r2SCAN": {"cell_angstrom": [10.5, 10.5, 30.0], "elements": "Si Si O O O Si O Si Si O O Si O O Si O O O O O O Si O O Si Si Si Si O O O Si O O O O Si O Si O O O O O Si O O O Si O O Si O Si O O Si O O O Si O Si O O O O O Si O Si O O O O Hf O Hf O Hf O O Hf O Hf Hf O O Hf O O O Hf O Hf O Hf O O O Hf O Hf O Hf Hf O Hf O O O O O O O O O O O O Hf O O O O Hf Hf O O Hf O O O Hf Hf Hf O Hf O O Hf O O O B O O B O O B O O O B B O B O O O O O O B B B O B O O B B O", "tags": "011011000100011110110110101111011001110111111100100100111010000011000100212111112222122221121212211111221112212111212121221212121222212221112211111111111111111111111111111111", "positions_angstrom": [[5.265, 9.789, 6.384], [7.537, 5.779, 9.441], [-0.037, 7.431, 13.207], [4.364, 3.748, 6.789], [8.644, 5.289, 10.549], [1.149, 6.709, 12.348], [2.082, 4.79, 7.44], [4.171, 7.804, 8.398], [0.012, 1.104, 7.111], [3.479, 9.912, 12.274], [4.382, 6.175, 8.117], [0.307, 8.926, 6.12], [2.952, 1.602, 7.594], [1.401, 2.892, 13.89], [8.272, 8.915, 11.093], [9.308, 2.098, 12.029], [3.887, 3.902, 14.099], [5.263, 8.869, 7.762], [0.28, 3.929, 11.544], [9.192, 10.162, 11.435], [6.665, 4.502, 8.91], [3.681, 8.458, 12.903], [1.806, 2.938, 9.305], [0.81, 10.486, 6.223], [9.931, 0.663, 12.447], [8.231, 9.89, 6.357], [8.901, 7.363, 13.612], [5.665, 7.981, 10.838], [1.477, 5.389, 13.222], [1.023, 0.529, 12.287], [0.596, 0.721, 8.61], [7.701, 2.26, 12.027], [9.72, 4.111, 13.972], [3.448, 6.298, 5.749], [4.139, 8.991, 5.458], [6.734, 9.212, 10.652], [2.591, 0.641, 11.823], [7.201, 2.226, 10.485], [2.056, 1.378, 8.928], [2.462, 7.584, 12.274], [9.158, 8.188, 9.956], [8.713, 8.301, 14.923], [6.486, 6.698, 10.271], [7.15, 3.673, 12.62], [10.242, 4.991, 10.45], [3.291, 1.902, 12.546], [1.498, 8.148, 5.329], [10.365, 4.466, 8.916], [0.581, 4.047, 13.137], [6.758, 9.815, 5.698], [2.825, 8.132, 7.539], [6.126, 3.248, 9.802], [8.307, 6.558, 8.209], [2.994, 7.885, 5.932], [4.289, 8.098, 9.96], [2.715, 0.676, 10.203], [2.996, 2.606, 13.983], [8.932, 0.849, 6.748], [8.066, 7.972, 12.397], [9.318, 9.075, 5.431], [3.603, 5.219, 7.009], [0.397, 2.699, 7.001], [4.455, 2.186, 7.396], [5.073, 0.924, 6.559], [5.342, 3.932, 11.07], [0.604, 6.328, 10.854], [5.297, 2.321, 8.795], [10.45, 8.149, 7.538], [1.056, 3.74, 8.11], [5.112, 7.909, 12.349], [9.045, 8.014, 8.368], [8.076, 9.159, 7.79], [0.939, 5.772, 24.747], [2.279, 8.877, 17.016], [7.935, 5.772, 24.743], [8.075, 8.533, 19.317], [7.342, 0.257, 15.273], [2.667, 6.076, 20.702], [-0.812, 9.92, 19.038], [6.328, 0.625, 20.598], [7.928, 2.963, 24.803], [0.934, 0.522, 24.753], [-0.814, 1.814, 24.381], [-0.81, 0.56, 22.797], [7.631, 3.482, 19.408], [7.942, 9.651, 23.283], [7.94, 0.524, 24.754], [-0.815, 3.287, 22.994], [2.687, 7.062, 24.379], [8.144, 1.837, 20.509], [4.327, 7.157, 20.819], [4.437, 8.212, 24.806], [6.036, 6.136, 20.681], [4.432, 0.522, 24.739], [3.513, 7.378, 16.089], [6.195, 0.555, 22.797], [0.938, 4.4, 23.276], [4.155, 3.042, 17.169], [0.893, 6.98, 20.479], [5.773, 2.307, 19.744], [4.307, 3.628, 19.051], [4.439, 10.351, 21.032], [7.932, 4.398, 23.277], [6.173, 5.808, 22.797], [-0.78, 5.902, 20.627], [2.555, 0.602, 20.798], [9.207, 6.778, 18.664], [4.43, 4.402, 23.28], [0.939, 2.964, 24.804], [7.84, 4.645, 21.128], [0.937, 8.214, 24.805], [8.243, 8.84, 17.153], [1.001, 9.898, 21.095], [6.026, 4.774, 19.169], [6.192, 8.533, 22.994], [8.015, 9.832, 21.098], [4.432, 5.77, 24.758], [7.992, 7.172, 20.828], [2.675, 0.553, 22.792], [0.026, 1.544, 18.8], [4.438, 9.644, 23.276], [4.43, 2.962, 24.804], [-0.543, 5.92, 16.561], [2.688, 8.529, 22.986], [6.75, 10.159, 18.862], [2.682, 1.813, 24.373], [1.055, 3.288, 19.67], [2.684, 3.276, 22.978], [4.354, 4.589, 21.121], [6.186, 7.062, 24.381], [-0.81, 8.533, 22.984], [-0.808, 5.81, 22.792], [6.18, 3.282, 22.984], [-0.716, 0.672, 20.731], [-0.81, 7.066, 24.375], [0.939, 9.65, 23.278], [2.691, 5.806, 22.795], [6.37, 10.177, 16.849], [5.48, 5.237, 13.073], [4.848, 0.827, 16.827], [6.183, 1.816, 24.375], [7.942, 8.212, 24.806], [0.963, 4.583, 21.22], [7.623, 2.787, 17.458], [9.08, 8.493, 16.179], [3.325, 1.725, 15.297], [7.188, 1.11, 13.073], [-0.12, 0.318, 18.223], [7.886, 3.974, 15.376], [0.881, 1.936, 21.153], [5.964, 4.278, 12.25], [2.896, 2.128, 19.562], [9.321, 0.385, 13.951], [5.379, 8.418, 16.902], [8.611, 4.696, 14.451], [5.313, 7.51, 17.985], [3.618, 8.542, 14.49], [9.065, 5.926, 17.601], [0.036, 8.205, 16.46], [6.303, 7.49, 18.942], [0.475, 10.455, 17.068], [2.503, 4.684, 19.153], [8.025, 5.051, 17.527], [-0.771, 4.188, 19.367], [1.048, 9.224, 16.862], [7.948, 0.59, 14.116], [4.589, 5.064, 14.097], [4.235, 6.716, 17.961], [4.102, 1.904, 16.424], [1.697, 6.473, 16.04], [4.418, 5.971, 15.068], [0.483, 6.793, 16.345], [7.847, 3.886, 16.711], [8.272, 5.961, 14.076]]}, "run_times": ["melt and quench of 2 cells with the learned potential PET-MAD, 64 runs (174 atoms): 2,327 to 4,877 s each on 4 vCPUs (AMD EPYC, Intel Xeon).", "r²SCAN relaxation, 128 runs (174 atoms): 106 to 581 s each on 16 vCPUs (AMD EPYC, Intel Xeon).", "HSE06 single point, 4 runs (174 atoms): 406 to 969 s each on 16 vCPUs (AMD EPYC, Intel Xeon)."]}